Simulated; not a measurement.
{"formula": "Nb3V8Au", "space_group": "P3m1", "property": "magnetic moments under pressure", "method": {"name": "r²SCAN, from cells of slightly less and more volume with the shape and atoms relaxed, at 0 K", "program": "dft", "known_error": "In our tests of r²SCAN on three strongly magnetic metals, the net moment's fall with pressure was within 12% of the measured one in two of them, but three times too small in YFe₂, and in 29 crystals whose d ln m/d ln V was 1 or more, another meta-GGA found no magnetic order in half, and typically differed by a factor of two in the rest."}, "notes": ["The values leave out spin–orbit coupling.", "The remaining notes are on the crystal's structure and ground state.", "r²SCAN can give a metal moments that are too large, or that the real one lacks, and can choose the wrong order."], "caution": "The crystal's structure or ground state is in some doubt; see the notes after the results.", "values": {"log_moment_slope_with_log_volume": 9.98, "hydrostatic_bulk_modulus_GPa": 179}, "structure": {"cell": {"a": 5.037, "c": 8.158}, "sites": [["Nb", "1a", 0, 0, 0], ["Nb", "1a", 0, 0, 0.3746], ["Nb", "1b", "1/3", "2/3", 0.4979], ["V", "1c", "2/3", "1/3", 0.4398], ["V", "1c", "2/3", "1/3", 0.9389], ["V", "3d", 0.5, 0.5, 0.1853], ["V", "3d", 0.8369, 0.1631, 0.6861], ["Au", "1b", "1/3", "2/3", 0.8757]], "relaxed_in": "r²SCAN", "starting_structure": "a calculated one from the Alexandria database"}, "ground_state": {"method": "r²SCAN", "program": "dft", "energy_above_hull_meV_per_atom": 73, "magnetic_order": "ferromagnetic", "kind_of_order_is_decided_in_this_method": false}, "notes_on_the_results": {"notes": ["With 2% less and more volume (steps of 0.02 in ln V), and the shape and atoms relaxed, in the same magnetic order, the pressure changes by +3.72 and −3.43 GPa, which is a bulk modulus of 179 GPa. Each 1% of volume changes a by 0.32% and c by 0.37%.", "The integral of the spin density's size, which is 0.20 μB per atom, changes by −21.11% when squeezed and by +18.80% when stretched, so d ln m/d ln V is 9.98. The net moment changes by −0.163 and +0.108 μB per formula unit.", "The remaining notes are on the crystal's structure and ground state.", "The magnetic order is undecided, since the lowest states are too close to rank with confidence."]}, "run_times": {"this_property": ["r²SCAN relaxation in a fixed cell, 6 runs (12 atoms, 600 k-points, spin-polarised): from 54 s (2 steps) to 2.2 min (4 steps) on 16 vCPUs (Intel Xeon), summing to 9.5 min."]}}